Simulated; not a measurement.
{"formula": "CsK2ScF6", "space_group": "P2_1/c", "property": "band gap", "method": {"name": "HSE06, without phonons or spin–orbit coupling, but for the values that name the coupling", "program": "dft"}, "notes": ["Coordinates of k are in the reciprocal axes of the conventional cell."], "structure": {"cell": {"a": 6.273, "b": 6.842, "c": 10.791, "beta": 124.12}, "sites": [["Cs", "2a", 0, 0, 0], ["K", "4e", 0.218, 0.0284, 0.7257], ["Sc", "2d", 0.5, 0, 0.5], ["F", "4e", 0.2057, 0.1463, 0.4818], ["F", "4e", 0.2432, 0.7175, 0.8779], ["F", "4e", 0.4322, 0.1262, 0.3109]], "relaxed_in": "r²SCAN", "starting_structure": "a calculated one from the Alexandria database"}, "values": {"band_gap_eV": 8.4, "gap_type": "indirect", "valence_top_at": "zone-boundary point k = (0.5, 0, 0)", "conduction_bottom_at": "Γ", "least_direct_gap_eV": 8.51, "least_direct_gap_at": "Γ", "band_gap_with_spin_orbit_eV": 8.39}, "ground_state": {"method": "r²SCAN", "program": "dft", "energy_above_hull_meV_per_atom": 40, "band_gap_eV": 7.13, "magnetic_order": "none"}, "notes_on_the_results": {"notes": ["The gap with spin–orbit coupling is HSE06's, less the 0.01 eV that the coupling takes from the gap in r²SCAN on this structure."], "on_the_method": {"known_error": "In our tests on 19 halides to which it gave over 6 eV, HSE06 was 2 eV narrower than the measured gap on average."}}, "run_times": {"this_property": ["HSE06 single point with band energies (20 atoms, 18 k-points, bands at 6 k-points): 13 s on 16 vCPUs (Intel Xeon).", "r²SCAN+SOC single point with band energies (20 atoms, 24 k-points, with a search for the band edges over many further k-points): 17 s on 16 vCPUs (Intel Xeon).", "Together these used 8.0 vCPU-minutes.", "Of these, the runs added for a study of the band edges with spin–orbit coupling (methods run: r²SCAN+SOC) used 4.5 vCPU-minutes.", "A calculation may also rest on runs that weren't added for it."]}}